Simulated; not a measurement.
{"formula": "Na2Mg2(C2O4)3·2H2O", "space_group": "P2_1/c", "property": "band gap under pressure", "method": {"name": "r²SCAN+rVV10, from cells of slightly less and more volume with the shape and atoms relaxed, at 0 K", "program": "dft", "known_error": "In our tests of r²SCAN on nine mostly stiff crystals without moments, the gap's dE/d ln V was on average 1.0 eV from the measured one and its dE/dP 7 meV per GPa, though a soft crystal's error per GPa can be many times that."}, "notes": ["The remaining notes are on the crystal's structure and ground state.", "The gap in r²SCAN+rVV10 is typically 20 to 30% too narrow, by our tests."], "caution": "Some of these results are doubtful; see the notes after them.", "structure": {"cell": {"a": 5.84, "b": 15.516, "c": 6.809, "beta": 100.51}, "sites": [["Na", "4e", 0.0342, 0.1827, 0.1913], ["Mg", "4e", 0.2312, 0.1001, 0.79], ["H", "4e", 0.3356, 0.0271, 0.1472], ["H", "4e", 0.4615, 0.1189, 0.1577], ["C", "4e", 0.0039, 0.5371, 0.076], ["C", "4e", 0.297, 0.6486, 0.7111], ["C", "4e", 0.4434, 0.7327, 0.7375], ["O", "4e", 0.08, 0.6567, 0.6712], ["O", "4e", 0.1038, 0.1045, 0.4867], ["O", "4e", 0.1155, 0.5244, 0.2492], ["O", "4e", 0.3225, 0.0859, 0.093], ["O", "4e", 0.346, 0.2241, 0.7781], ["O", "4e", 0.346, 0.6992, 0.2734], ["O", "4e", 0.4123, 0.5797, 0.7312]], "relaxed_in": "r²SCAN+rVV10", "starting_structure": "a measured one from the Crystallography Open Database"}, "values": {"gap_slope_with_pressure_meV_per_GPa": -13.0, "gap_slope_with_log_volume_eV": 0.34, "least_direct_gap_slope_with_log_volume_eV": 0.39, "hydrostatic_bulk_modulus_GPa": 26.3}, "ground_state": {"method": "r²SCAN+rVV10", "program": "dft", "energy_above_hull_meV_per_atom": 72, "band_gap_eV": 4.15, "magnetic_order": "none"}, "notes_on_the_results": {"notes": ["With 2% less and more volume (steps of 0.02 in ln V), and the shape and atoms relaxed, the pressure changes by +0.54 and −0.51 GPa, which is a bulk modulus of 26.3 GPa. Each 1% of volume changes a by 0.12%, b by 0.10% and c by 0.84%, and the angles too.", "The r²SCAN+rVV10 gap changes by −9 meV when squeezed and by +5 meV when stretched, so dE/d ln V is 0.34 eV and dE/dP is −13.0 meV per GPa. The two sides differ, so that slope is rough.", "The least direct gap changes by −9 meV when squeezed and by +6 meV when stretched, so its dE/d ln V is 0.39 eV and its dE/dP is −14.8 meV per GPa.", "A slope of under 1 eV in the volume is within the method's error, so even its sign is unsure."]}, "run_times": {"this_property": ["r²SCAN+rVV10 relaxation in a fixed cell, 7 runs (56 atoms, 72 k-points): from 88 s to 2.6 min (both of those: 6 steps) on 16 vCPUs (Intel Xeon), summing to 14 min.", "r²SCAN+rVV10 single point with band energies, 3 runs (56 atoms, 16 k-points, bands at 49 k-points): 15 to 42 s each on 16 vCPUs, summing to 73 s.", "Together these used 4.1 vCPU-hours."]}}